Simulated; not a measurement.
{"formula": "La4MgAl2", "space_group": "R-3m", "property": "electric field gradients and quadrupole couplings", "method": {"name": "r²SCAN", "program": "dft", "known_error": "In our tests on 74 crystals, 83 quadrupole couplings of various elements lay typically 10% from the measured ones, and within 25% four times in five, though small ones can be far off."}, "notes": ["The gradients are for atoms at rest. Vzz is the tensor's principal value of largest size. A coupling is the size of eQVzz/h, for the isotope's tabulated quadrupole moment Q (Stone, IAEA, INDC(NDS)-0833, 2021). A site's number counts its element's sites in the structure's order."], "caution": "Some of these results are doubtful; see the notes after them.", "values": {"sites": {"La1": {"Vzz_1e21_V_per_m2": -7.71, "asymmetry": 0.0, "isotope": "139La", "quadrupole_coupling_size_MHz": 38.4, "highest_NQR_line_MHz": 8.23}, "La2": {"Vzz_1e21_V_per_m2": -0.48, "asymmetry": 0.0, "isotope": "139La", "quadrupole_coupling_size_MHz": 2.39, "highest_NQR_line_MHz": 0.513}, "Mg": {"Vzz_1e21_V_per_m2": -0.18, "asymmetry": 0.0, "isotope": "25Mg", "quadrupole_coupling_size_MHz": 0.888, "highest_NQR_line_MHz": 0.266}, "Al": {"Vzz_1e21_V_per_m2": -0.27, "asymmetry": 0.0, "Vzz_axis": "along c (towards a neighbouring La)", "isotope": "27Al", "quadrupole_coupling_size_MHz": 0.955, "highest_NQR_line_MHz": 0.286}}}, "structure": {"cell": {"a": 5.379, "c": 25.98}, "sites": [["La", "6c", 0, 0, 0.1332], ["La", "6c", 0, 0, 0.3853], ["Mg", "3a", 0, 0, 0], ["Al", "6c", 0, 0, 0.257]], "relaxed_in": "r²SCAN", "starting_structure": "a calculated one from the Alexandria database"}, "ground_state": {"method": "r²SCAN", "program": "dft", "energy_above_hull_meV_per_atom": 72, "magnetic_order": "none"}, "notes_on_the_results": {"notes": ["By Löwdin's projections, Al's p orbital along the axis of Vzz holds 0.85 electrons, and the two across it 0.83 each on average. These counts move charge from anions to cations, so they compare only between sites with like neighbours, and to about 0.03 electron. In our tests an imbalance of under 0.2 electron followed the gradient poorly.", "At La1, La2 and Mg, a coarser mesh of k-points may change the gradient by up to a quarter, or by 0.04 × 10²¹ V/m² where it is small."]}, "run_times": {"this_property": ["r²SCAN single point with electric field gradients (7 atoms, 2,048 k-points): 10 s on 16 vCPUs (AMD EPYC).", "r²SCAN single point with electric field gradients (7 atoms, 864 k-points): 23 s on 4 vCPUs (Intel Xeon).", "r²SCAN single point (7 atoms, 500 k-points): 22 s on 4 vCPUs (Intel Xeon).", "Together these used 5.7 vCPU-minutes."]}}